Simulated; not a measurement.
{"step": "Al(CH3)2Cl* → Al(CH3)2* + Cl*", "face": "Mo(111)", "about": "Part of a network of reactions for the thermal atomic layer deposition of Mo on itself. The slab was cut from the crystal at rev-vdW-DF2's lattice (a = 3.149 Å), and is 9.7 Å thick, with its lowest 50% of atoms held. In rev-vdW-DF2 its surface energy is 8% above that of the lowest face that was tried, (110). In rev-vdW-DF2's tests of this slab with Cl, CO and an adatom, a finer k-mesh than the energies' moved an energy of adsorption by up to 0.03 eV (1.5%), a wider cell (where the site was the same) by 0.010 eV (0.6%), and more held layers by 0.06 eV (3.7%), where the percentages are of those energies' mean size.", "method": "Plane-wave PAW DFT in our DFT code. rev-vdW-DF2 made the structures and vibrations, from starts that learned potentials proposed, and r²SCAN+rVV10, optB88-vdW and RPBE are single points on those structures. optB88-vdW is close kin to rev-vdW-DF2, so their agreement shows little, and RPBE has no dispersion, so it binds large fragments too weakly. A star marks what is adsorbed. Each fragment is alone in its cell on a clean face, where a film that grows is crowded and rough. Energies are electronic, with no zero-point energy unless they say so. The slab is Mo84, with its lowest 42 atoms held, in a cell of 1.20 nm² by 27.5 Å, with a dipole correction. Its k-mesh is 2×2 shifted for structures and 3×3 shifted for energies, which are extrapolated from a Gaussian smearing of 0.2 eV. Each energy had a search for lower electronic states. rev-vdW-DF2's also tested for a magnet, and the other methods have spin only where it found one. Wavenumbers are with the slab held still, so by the reduced mass the stretch of a bond to one of its atoms is too low, by up to about half where that atom is much the lighter. Reactants and products are each at their lowest found, and apart, from runs that aren't among those timed here. For a metal complex that any cycle doses, a whole silane, H2, O2, O3 and N2O, that is only among the forms in which it lands from the gas. Free molecules and solids were relaxed in rev-vdW-DF2 too, in cells and meshes of their own, and each method has one cutoff for them and the slab. Atoms count as bonded within 1.22 times the sum of their covalent radii plus 0.1 Å, and hollows of different stacking aren't told apart.", "search": "The learned potential PET-MAD began 18 scans and 40 guesses with the bonds half made, and refined the lowest, which it also tried at 24 other places. Another learned potential climbed from 32 copies of the lowest tops. DFT tried 2 of the lowest paths, and a lower one may exist. Moves between sites and conformers are taken to be faster than the step. One calculator jumped between all these structures, which is the likely cause of any warning on its trajectory's energy.", "known_errors": ["Against 15 barriers of small molecules on Ru, Rh, Ir and NiAl, derived from measurements (three are those of functionals that match molecular beams, one of them RPBE), the mean absolute error was 0.41 eV (46% of the mean size) in rev-vdW-DF2, 0.50 (55%) in r²SCAN+rVV10, 0.35 (39%) in optB88-vdW and 0.16 (18%) in RPBE. On average rev-vdW-DF2 put the 7 from the gas 0.56 eV (77%) too low, the 5 splittings on the surface 0.29 eV (31%) too low and the 3 recombinations 0.28 eV (22%) too high. In rev-vdW-DF2, 29 differences between them of over 0.2 eV (0.87 on average) were 58% off, and 86% had the right sign. So rev-vdW-DF2 missed our pass mark (0.2 eV and 25%, with differences under 50% off and 85% right in sign). RPBE met it. Trends between faces are barely tested. No measured case had a halogen, a precursor or a large ligand, or was on Mo or a silicide.", "In all 26 whole reactions that were checked against tabulated enthalpies (of metal halides, carbonyls and RuO₄), all four methods put the way from the gaseous precursor to the film too far uphill, by a mean 1.6 to 1.9 eV a molecule (47% to 57% of the mean size). Their spread doesn't show this error, and how it's shared among the steps is unknown.", "A random 162 steps were searched again on PET-MAD alone, about three times as hard and from another seed. In rev-vdW-DF2 its top was over 0.1 eV lower (about 14% of a typical barrier) in 24, and that much higher in 11. Only 10 of the lower ones were converged saddles that lead to the products, and those were at most 0.5 eV lower.", "As a test of the program alone, VASP made r²SCAN+rVV10 single points on the same structures for 1099 steps of smaller fragments without spin. Its barriers differed from our DFT code's by a mean 0.004 eV (0.6% of their mean size), and by at most 0.03."], "outcome": "The top is a saddle that was converged on DFT's forces, with a negative curvature along its mode. DFT relaxations from its two sides gave the structures before and after it. Those could stop at 0.05 eV/Å, so either may be a shelf and no true minimum.", "top_above_the_reactants_eV": {"rev-vdW-DF2": 0.27, "r²SCAN+rVV10": 0.27, "optB88-vdW": 0.28, "RPBE": 0.34, "range": "0.07 eV, 24% of their mean size (0.01 eV without RPBE)"}, "top_above_the_free_molecule_eV": {"rev-vdW-DF2": -3.01, "r²SCAN+rVV10": -3.51, "optB88-vdW": -2.86, "RPBE": -1.76, "range": "1.75 eV, 63% of their mean size (0.65 eV without RPBE)", "signs": "agree"}, "reaction_energy_eV": {"rev-vdW-DF2": -0.08, "r²SCAN+rVV10": -0.11, "optB88-vdW": -0.06, "RPBE": -0.05, "range": "0.06 eV, of values near zero (0.05 eV without RPBE)", "signs": "agree"}, "rates": {"about": "By transition-state theory, at kT/h over the highest in free energy of the top and the two sides, with no tunnelling, diffusion or count of equivalent paths. Where two fragments meet, a constant is per site, and is to be multiplied by both coverages. The adsorbate's atoms vibrate harmonically on a rigid slab, with imaginary modes and those under 50 cm⁻¹ raised to that, which understates the entropy of what is loosely bound.", "°C": [200, 300, 400], "forward": {"rev-vdW-DF2_zero_point_change_to_the_top_eV": 0.0, "rev-vdW-DF2_prefactor_over_the_top_at_300_°C_per_s": "1.8e+12", "log10_rate_constant_per_s": {"rev-vdW-DF2": [9.4, 9.9, 10.2], "r²SCAN+rVV10": [9.4, 9.9, 10.3], "optB88-vdW": [9.3, 9.8, 10.2], "RPBE": [8.6, 9.2, 9.7], "range": [0.8, 0.7, 0.6], "range_without_RPBE": [0.1, 0.1, 0.1]}}, "backward": {"rev-vdW-DF2_zero_point_change_to_the_top_eV": 0.01, "rev-vdW-DF2_prefactor_over_the_top_at_300_°C_per_s": "9.6e+11", "log10_rate_constant_per_s": {"rev-vdW-DF2": [8.2, 8.8, 9.3], "r²SCAN+rVV10": [7.8, 8.6, 9.1], "optB88-vdW": [8.2, 8.9, 9.3], "RPBE": [7.7, 8.4, 8.9], "range": [0.5, 0.5, 0.4], "range_without_RPBE": [0.4, 0.3, 0.2]}}, "from_the_gas": {"about": "Of an ideal gas that is trapped at every collision, and then either leaves or takes this step, on 15 sites a nm².", "collisions_per_site_and_s_at_10_Pa": [8400.0, 7600.0, 7000.0], "log10_chance_per_collision": {"rev-vdW-DF2": [0.0, 0.0, 0.0], "r²SCAN+rVV10": [0.0, 0.0, 0.0], "optB88-vdW": [0.0, 0.0, 0.0], "RPBE": [0.0, 0.0, 0.0], "range": [0.0, 0.0, 0.0], "range_without_RPBE": [0.0, 0.0, 0.0]}}}, "in_rev-vdW-DF2": {"apart": {"Al(CH3)2Cl*": "Al to 7 Mo; C to 1 Mo (×2); Cl to 1 Mo", "Al(CH3)2*": "Al to 7 Mo; C to 1 Mo (×2)", "Cl*": "Cl to 3 Mo"}, "along_the_path": {"before": {"eV_against_the_top_on_the_structures_mesh": -0.27, "parting_Al1–Cl10_Å": 2.39, "bonded": "Al to 7 Mo; C to 1 Mo (×2); Cl to 1 Mo"}, "top": {"eV_against_the_top_on_the_structures_mesh": 0.0, "parting_Al1–Cl10_Å": 2.68, "bonded": "Al to 7 Mo; C to 1 Mo (×2); Cl to 2 Mo"}, "after": {"eV_against_the_top_on_the_structures_mesh": -0.24, "parting_Al1–Cl10_Å": 3.6, "bonded": "Al to 7 Mo; C to 1 Mo (×2); Cl to 3 Mo"}}, "at_the_top": {"bonds_to_the_slab_Å": {"Al1–Mo(s)": [2.64, 2.66, 2.71, 2.96, 3.09, 3.16, 3.28], "C2–Mo(s)": [2.27], "C6–Mo(s)": [2.46], "Cl10–Mo(s)": [2.48, 2.78]}, "own_bonds_Å": {"Al1–C2": 2.19, "Al1–C6": 2.09, "Al1–Cl10": 2.68}, "bader_charge_e": -0.38, "bader_charges_e": {"Al1": 1.62, "C2": -0.69, "C6": -0.73, "Cl10": -0.7}, "work_function_eV": {"clean": 4.27, "with_it": 3.95}, "d_band_centre_of_the_bonded_atoms_when_clean_eV": -0.17, "largest_move_of_a_slab_atom_Å": 0.16, "wavenumbers_cm-1": "50i 91 113 128 161 176 205 222 231 252 281 295 401 482 507 558 601 646 1158 1190 1351 1363 1373 1394 2811 2850 2914 2923 2972 2983", "structure_Å": "Al1 0.00 0.00 1.10; C2 -1.20 -1.39 2.29; H3 -2.30 -1.26 2.38; H4 -0.76 -0.88 3.17; H5 -0.94 -2.46 2.43; C6 -0.07 1.66 2.36; H7 -1.01 1.74 2.94; H8 0.33 2.68 2.17; H9 0.71 1.25 3.04; Cl10 1.90 -1.70 1.93; Mo(s) 0.26 0.00 -1.53; Mo(s) -2.28 0.52 -0.72; Mo(s) 1.08 -2.41 -0.63; Mo(s) 1.94 1.94 -0.70; Mo(s) -0.63 2.44 0.10; Mo(s) 2.87 -0.42 0.04; Mo(s) -1.54 -1.93 0.12"}}, "run_times": ["a search for a fragment's poses with the learned potential PET-MAD (94 atoms): 889 s on 16 vCPUs (AMD EPYC).", "a search for a step's saddles with the learned potential PET-MAD (94 atoms): 1,274 s on 16 vCPUs (AMD EPYC).", "rev-vdW-DF2 search for a saddle and its ends in our DFT code, with the learned potential PET-MAD choosing the steps (94 atoms): 1,348 s on 16 vCPUs (Intel Xeon).", "rev-vdW-DF2 relaxation of a slab in our DFT code (84 atoms): 71 s on 16 vCPUs (Intel Xeon).", "rev-vdW-DF2 single point on a slab in our DFT code, with a search for lower electronic states, 3 runs (84 to 94 atoms): 73 to 698 s each on 16 vCPUs (AMD EPYC, Intel Xeon).", "r²SCAN+rVV10 single point on a slab in our DFT code, with a search for lower electronic states, 2 runs (84 to 94 atoms): 220 to 465 s each on 16 vCPUs (AMD EPYC).", "optB88-vdW single point on a slab in our DFT code, with a search for lower electronic states, 2 runs (84 to 94 atoms): 70 to 307 s each on 16 vCPUs (AMD EPYC, Intel Xeon).", "RPBE single point on a slab in our DFT code, with a search for lower electronic states, 2 runs (84 to 94 atoms): 80 to 216 s each on 16 vCPUs (AMD EPYC, Intel Xeon).", "searches for saddles and their ends with a learned potential, and not DFT (94 atoms): 32 s on one shared H100.", "rev-vdW-DF2 force constants of an adsorbate by finite differences in our DFT code, 2 runs (94 atoms): 1,333 to 1,368 s each on 16 vCPUs (AMD EPYC)."]}